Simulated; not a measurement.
{"formula": "CsKCa2Bi2", "space_group": "P4mm", "property": "refractive index and optical absorption", "method": {"name": "r²SCAN with spin–orbit coupling, by independent particles, with the shift that would give HSE06's gap without the coupling, and without excitons, local fields or phonons", "program": "dft", "known_error": "In our tests it missed 15 measured gaps of compounds of Tl, Pb or Bi by 0.4 eV on average, mostly too low, and eight refractive indices were 4% too high."}, "notes": ["Each transition is smeared by 0.1 eV, which limits how well an onset is placed.", "The remaining notes are on the crystal's structure and ground state.", "Without spin–orbit coupling, the gap in r²SCAN+rVV10 of a compound of Pb, Bi or Po can be far wider than the real one, as it is in PbTe and Bi₂Te₃.", "With spin–orbit coupling a gap in r²SCAN+rVV10 is usually too narrow, so it needn't be nearer the real one than the gap without."], "caution": "Some of these results are doubtful; see the notes after them.", "structure": {"cell": {"a": 5.433, "c": 8.64}, "sites": [["Cs", "1a", 0, 0, 0], ["K", "1b", 0.5, 0.5, 0.2733], ["Ca", "2c", 0.5, 0, 0.6343], ["Bi", "1a", 0, 0, 0.4368], ["Bi", "1b", 0.5, 0.5, 0.8346]], "relaxed_in": "r²SCAN+rVV10", "starting_structure": "a calculated one from the Open Quantum Materials Database"}, "values": {"refractive_index_at_long_wavelengths": 2.67, "electronic_permittivity": 7.13, "refractive_index_at_589_nm": 3.39, "refractive_index_at_589_nm_by_polarisation": {"across c": 3.4, "along c": 3.37}, "birefringence_at_long_wavelengths": 0.033, "birefringence_at_589_nm": 0.03, "abbe_number": null, "onset_of_direct_absorption_at_1_per_μm_eV": 1.39, "onset_above_band_gap_eV": 0.23, "onset_of_direct_absorption_at_10_per_μm_eV": 2.02, "direct_absorption_at_589_nm_per_μm": 13, "efficiency_of_an_ideal_solar_cell_0.5_μm_thick_by_direct_absorption_percent": 26.7}, "ground_state": {"method": "r²SCAN+rVV10", "program": "dft", "energy_above_hull_meV_per_atom": 14, "magnetic_order": "none"}, "notes_on_the_results": {"notes": ["Every transition is moved up by 0.05 eV, which without the coupling would make the least direct gap 1.63 eV, as in HSE06. The coupling narrows r²SCAN's least direct gap by 0.40 eV, to 1.18 eV, which the shift makes 1.23 eV. It narrows r²SCAN's band gap by 0.35 eV, and the same change turns the 1.50 eV in HSE06 into 1.16 eV.", "Some polarisation reaches 1 per μm at 1.35 eV, and at 1.50 eV all of them do, a spread of 0.16 eV. By axis, it is first reached at 1.35 eV across c and 1.50 eV along c.", "Up to 8 eV, the mean ε₂, smoothed by 0.1 eV, has peaks of 10 at 2.8 eV and 11 at 3.4 eV.", "Light of 589 nm lies above the direct gap, so the index there is the real part of a complex one, which we haven't tested and which can change fast with the wavelength. The mean index rises by 0.2349 from 656 to 486 nm, for an Abbe number of 10.2, which doesn't count, since the crystal absorbs at or near those wavelengths.", "Sunlight (AM1.5G) offers 42.2 mA/cm² above the band gap of 1.16 eV, of which a film 500 nm thick on a mirror, with no reflection at its front, absorbs 33.8 by direct transitions. With only the radiative loss of a perfect absorber with that gap, a film's efficiency would be 26.7%.", "Without the coupling, by the same functional and shift, absorption would reach 1 per μm at 1.72 eV, which is 0.22 eV above its band gap of 1.50 eV; the spread between polarisations would be 0.18 eV; at 589 nm the absorption would be 5.1 per μm and the index 3.34; a film's efficiency would be 24.5%."]}, "run_times": {"this_property": ["r²SCAN single point, 2 runs (6 atoms): 7 s (36 k-points) and 15 s (150 k-points) on 4 vCPUs (Intel Xeon).", "r²SCAN single point with band energies, 2 runs (6 atoms, 36 k-points): 11 s (bands at 10 k-points) and 22 s (bands at 44 k-points) on 4 vCPUs (Intel Xeon).", "HSE06 single point with band energies (6 atoms, 64 k-points, bands at 1 k-point): 9 s on 16 vCPUs (AMD EPYC).", "r²SCAN+SOC single point with band energies (6 atoms, 36 k-points, with a search for the band edges over many further k-points): 12 s on 16 vCPUs (Intel Xeon).", "r²SCAN+SOC single point with independent-particle optics (6 atoms, 75 k-points, 9,375-point k-mesh for the optics, 174 bands): 14 min on 16 vCPUs (Intel Xeon).", "r²SCAN single point with independent-particle optics (6 atoms, 75 k-points, 9,375-point k-mesh for the optics, 87 bands): 94 s on 16 vCPUs (Intel Xeon).", "r²SCAN single point with independent-particle optics (6 atoms, 64 k-points, 87 bands, k·p interpolation between the k-points): 55 s on 4 vCPUs (Intel Xeon).", "Together these used 4.5 vCPU-hours."]}}